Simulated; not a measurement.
{"formula": "PbUO2(SeO3)2", "space_group": "Pmc2_1", "property": "point defect", "of": {"defect": "N on O's site", "site": ["O", "4c", 0.3518, 0.3509, 0.6135]}, "method": {"name": "HSE06 supercell at one k-point, with the atoms held where r²SCAN left them after a search in PBEsol, and corrected for its size", "program": "VASP 6.6.1, with our DFT code for the band gap and the permittivities, and pydefect 0.10.1 for the correction"}, "notes": ["Only the nearest neighbours are listed, so longer bonds may be left out.", "The remaining notes are on the crystal's structure and ground state.", "Where empty 5f levels set the gap, that in r²SCAN can be far narrower than a hybrid functional's, and we haven't tested it against measurement.", "With spin–orbit coupling a gap in r²SCAN is usually too narrow, so it needn't be nearer the real one than the gap without."], "caution": "Some of these results are doubtful; see the notes after them.", "structure": {"cell": {"a": 11.955, "b": 5.922, "c": 11.464}, "sites": [["Pb", "2a", 0, 0.0082, 0], ["Pb", "2b", 0.5, 0.4377, 0.2003], ["U", "4c", 0.2481, 0.5039, 0.4454], ["Se", "2a", 0, 0.3531, 0.2516], ["Se", "2b", 0.5, 0.1043, 0.9326], ["Se", "4c", 0.2677, 0.1391, 0.669], ["O", "2a", 0, 0.0893, 0.1995], ["O", "2b", 0.5, 0.1993, 0.7948], ["O", "4c", 0.1073, 0.3318, 0.3503], ["O", "4c", 0.1529, 0.3249, 0.0313], ["O", "4c", 0.1652, 0.1975, 0.5692], ["O", "4c", 0.2197, 0.2508, 0.7951], ["O", "4c", 0.3463, 0.3406, 0.3589], ["O", "4c", 0.3518, 0.3509, 0.6135], ["O", "4c", 0.3902, 0.245, 0.9969]], "relaxed_in": "r²SCAN", "starting_structure": "a measured one from the Crystallography Open Database"}, "values": {"host_band_gap_eV": 3.55, "stable_charges": null, "transition_levels": [{"charges": "+3/+2", "above_valence_band_eV": 0.57, "below_conduction_band_eV": 2.98}, {"charges": "+2/0", "above_valence_band_eV": null, "below_conduction_band_eV": null}, {"charges": "0/-1", "above_valence_band_eV": 1.57, "below_conduction_band_eV": 1.98}]}, "ground_state": {"method": "r²SCAN", "program": "our DFT code", "energy_above_hull_meV_per_atom": 0, "magnetic_order": "none"}, "notes_on_the_results": {"notes": ["Charges from +3 to −1 were calculated, in a supercell of 96 atoms whose images lie 11.8 Å apart. There, at one mean-value k-point, away from Γ, VASP relaxed 17 defect structures with PBEsol, and then, with r²SCAN, the best at each charge that the defect held. A relaxation stops, often at its first step in the second functional, once it is predicted to gain under 4 meV more in the first or 8 meV in the second, and that gain is counted. One that runs out of steps may have up to 50 meV left. The size correction (after Kumagai and Oba) uses a static permittivity of 8.1 to 18.6 by axis. Of three sites it is on the one that is lowest at a charge of −1, by 0.02 and 0.68 eV in PBEsol. Its other charges were started only there, and on another site its levels may differ. Of the nine sites that O has, only three were calculated.", "VASP then ran HSE06 on five of the defect's structures and on the perfect cell, with the atoms held. Those are the states that were stable in r²SCAN or might become so, and the hybrid hasn't tested any other charge. The valence-band top is the perfect cell's highest level, moved by r²SCAN's step from its k-point to the true top, and the gap of 3.5 eV is HSE06's by our DFT code. These values leave out spin–orbit coupling, which narrows the ground state's gap by 0.19 eV.", "The study in r²SCAN has these doubts. The closed shell at a charge of +1 came out unstable beside a stable open one, from whose structure it wasn't started. So a lower form or spin of it may have been missed, and its energy and levels aren't settled. The hybrid ran only on its structures, so a level beside a charge of +1 isn't settled here either.", "As the Fermi level rises through the gap, the defect's charge seems to go from +3 to +2, then 0, then −1. (+3/+2) lies 0.57 eV above the valence-band top and 2.98 eV below the conduction-band bottom. (+2/0) isn't settled, and came out 1.48 eV above the valence-band top and 2.07 eV below the conduction-band bottom. It takes more than one electron at once (negative U), and there the charge +1 lies 0.53 eV higher. (0/−1) lies 1.57 eV above the valence-band top and 1.98 eV below the conduction-band bottom.", "Counting from the valence-band top, the study from r²SCAN's energies, in the same gap, has (+3/+2) at 0.60 eV; (+2/−1) at 1.42 eV. Not all of that study's levels are settled.", "At a charge of −1, it has 1 Se at 1.73 Å, 1 Pb at 2.30 Å and 1 U at 2.31 Å, where O had 1 Se at 1.73 Å, 1 Pb at 2.39 Å and 1 U at 2.46 Å. At a charge of 0, with one unpaired electron and 80% of the atoms' spin on one N, it has 1 Se at 1.80 Å, 1 Pb at 2.46 Å and 1 U at 2.49 Å, where O had 1 Se at 1.73 Å, 1 Pb at 2.39 Å and 1 U at 2.46 Å. At a charge of +2, with one unpaired electron and 94% of the atoms' spin on one N and one O, it has 1 O at 1.30 Å, 1 Se at 1.92 Å and 1 U at 2.57 Å, where O had 1 Se at 1.73 Å, 1 Pb at 2.39 Å and 1 U at 2.46 Å (of which 1 Pb is now 3.41 Å away), and lies 0.9 Å off the site, and one Se atom has moved 1.0 Å away from the defect's site. At a charge of +3, it has 1 O at 1.21 Å and 1 U at 2.64 Å, where O had 1 Se at 1.73 Å, 1 Pb at 2.39 Å and 1 U at 2.46 Å (of which 1 Pb is now 3.78 Å away and 1 Se is now 2.17 Å away), and lies 1.0 Å off the site, and one Se atom has moved 1.3 Å away from the defect's site.", "Much of the conduction-band bottom lies on U, whose 5f levels r²SCAN misplaces, so the defect's levels are less sure than usual.", "In the study in r²SCAN, the last hole at a charge of +3 is bound hardly more deeply, if at all, than one that traps itself in the perfect crystal, which gains 0.52 eV with its self-interaction avoided. So it may belong or pass to the host, and that charge may not be stable. In such a compound of Pb, HSE06's gap may be too wide as well as too narrow, and the levels' depths err with it.", "The remaining notes are on the crystal's structure and ground state.", "The ground state's band edges weren't searched for again with spin–orbit coupling, so its gap with that may be too wide."], "on_the_method": {"known_error": "Only two deep acceptors' levels were checked, which were 0.06 and 0.13 eV deeper than measured."}}, "run_times": {"this_property": ["Our DFT code, r²SCAN single point (48 atoms, 12 k-points): 48 s on 4 vCPUs (AMD EPYC).", "Our DFT code, HSE06 single point (48 atoms, 8 k-points): 4.3 min on 32 vCPUs (AMD EPYC).", "Our DFT code, r²SCAN single point with band energies (48 atoms, 45 k-points, bands at 4 k-points): 28 s on 16 vCPUs (AMD EPYC).", "Our DFT code, r²SCAN DFPT Γ-point phonons, permittivity and Born charges with their ground state (48 atoms, 24 k-points, 96-point k-mesh for the field's response in a reduced basis): 5.6 h on 16 vCPUs (AMD EPYC).", "pydefect, finite-size charge corrections, 22 runs: 2 to 4 s each on 4 vCPUs, summing to 60 s.", "Its runs, timed or not, include those on the perfect crystal, and the semilocal search for the defect's structures."]}}